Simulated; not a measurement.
{"film": "amorphous In–Ga–Zn oxide (In:Ga:Zn = 1:4:1)", "defect": "an oxygen vacancy", "method": "Plane-wave PAW DFT in VASP 6.6.1, with the potentials In_d, Ga_d_GW, Zn, O and H, at 450 eV, in a periodic amorphous cell of about 72 metal atoms, made self-consistent at the one k-point (¼, ¼, ¼). Each run begins with a rough one in PBEsol, which in a charged cell gives a BRMIX warning, as it starts from neutral atoms. Every run is a single point at a structure that r²SCAN relaxed in our DFT code, in a cell that a learned potential had quenched. A defect's structure is a minimum from a search about one site. It needn't be the lowest there, nor its charge the stable one. The cell has one defect for about 100 O, and a uniform background cancels any charge. Its O are matched to the perfect film's by the least movement, which also names any vacant site, and a distance from the defect is from the nearest of that site and its H. The O K edge is the absorption of X-rays by one O's 1s electron, in the dipole approximation, as the mean of three polarisations. The cell is made self-consistent, without spin, with a whole 1s electron or half of one taken from that O and from the cell, in the meta-GGA r²SCAN or LAK. With that density held, the empty levels are found at four special k-points. A line's energy is its level, plus the cost in total energy of the whole hole in the same functional, plus one constant for each method, which puts crystalline ZnO's highest peak at 537.6 eV, the median of seven published spectra, which span 1.1 eV. Lines are Gaussians, 1 eV wide at half height, and there are no vibrations or excitations of a second electron. Everything is for 528 to 548 eV. The edge is where the cross-section first reaches 0.25 Mb, the mean energy is weighted by it, and a peak is a maximum that stands out by 3% of the highest. An initial-state shift is the depth of r²SCAN's 1s level with no hole, less the mean in the perfect cell. For that, the levels of the half of the atoms that lie furthest from the defect are aligned with the perfect cell's. The O is the hydroxyl's, or at a vacancy the one within 4 Å whose level the vacancy changes most, up or down. It's compared with the O at the same site of the perfect film. A film's spectrum would be the mean over all its O. In, Ga and Zn count as bonded to O within 2.65, 2.35 and 2.5 Å, and to H within 2.45, 2.2 and 2.25, and H to O within 1.3.", "film's_making": "The film is modelled by 8 cubic, periodic and stoichiometric cells of 174 atoms, with no surface and no hydrogen of their own. A learned potential cooled each from a melt, at 10 K/ps from 1,900 to 700 K, at no pressure. r²SCAN relaxed the cells to zero pressure, though a cube keeps a shear stress of about 1 GPa, and aged them: it put a vacancy (neutral, and +2) or a proton at each O, or a hydride beside each metal atom, relaxed, undid that and relaxed again, and kept any form that was over 0.04 eV lower with no O–O or metal–metal bond. A wider search can still find lower ones. A sputtered or ALD film isn't made so, and its structure may differ.", "known_errors": "At three sites in r²SCAN with a whole hole, a 3×3×3 mesh in place of the four k-points changed the cross-section by 1% on average, and moved the edge and peaks by at most 0.1 eV, though a faint peak can come or go. No larger cell was tried, and no second code has repeated a spectrum.", "lab_check": "Six measured peaks of crystalline β-Ga₂O₃, In₂O₃ and Mg(OH)₂ were compared with our nearest ones. On the scale that we had fixed beforehand, from the highest peaks of ZnO and MgO, r²SCAN's with a whole hole were 1.0 eV off on average, or 30% of the peaks' spacing, which misses our bar of 15%. That matched different peaks of MgO, so after seeing the spectra we set the scale here on ZnO alone. On it the miss is 0.5 eV (15%) with a whole hole in either functional, which is no fresh test. Half a hole does as well on the oxides, but gives no separate first peak in the hydroxide. The heights weren't checked, and we found no measured spectrum of a film like these or of a defect.", "series": "O K edges: oxygen vacancies in amorphous In–Ga–Zn oxide (In:Ga:Zn = 1:4:1)", "cell": {"name": "cell 7, site 161", "atoms_with_no_defect": "In12 Ga48 Zn12 O102", "side_Å": 12.89, "film's_density_g/cm³": 5.53}, "charge": "0", "metals_about_the_vacant_site_in_the_perfect_film": "InGaZn2", "atoms_within_4_Å_of_the_defect_or_described_below,_by_their_numbers_in_this_cell,_xyz_in_Å": "the vacant site: 0.00 0.00 0.00; Zn 62: 0.73 1.38 0.63; In 10: 1.06 -0.99 -0.90; Zn 71: -1.36 0.97 -0.69; O 102: -2.21 -0.22 0.76; O 152: 0.82 -1.94 1.05; Ga 35: -0.91 -1.54 1.54; O 94: -1.44 0.18 -2.50; O 124: 0.77 1.24 2.54; O 141: -0.26 3.04 -0.02; O 85: 3.03 -0.17 -1.16; O 162: -0.01 -2.66 -1.91; O 119: -1.95 -2.69 0.22; O 101: 2.52 2.17 0.26; O 136: -1.43 -0.50 3.12; O 110: 1.35 2.06 -2.45; O 139: 1.35 -0.89 -3.12; O 93: 3.08 -0.36 1.88; Ga 20: 2.90 1.61 -1.50; Ga 23: -3.34 -1.48 -0.09; O 90: -2.78 2.18 -1.28; In 3: 0.12 0.73 -3.74; Ga 33: -3.03 0.64 2.29; Ga 53: 0.44 3.46 -1.69; Ga 50: 2.96 -2.18 1.41", "O": "atom 102", "is": "the most changed O within 4 Å", "neighbours_(and_how_many_O_each_metal_has)": "Ga at 1.90 Å (4 O), Ga at 1.93 Å (5 O), Ga at 2.01 Å (5 O), Zn at 2.05 Å (4 O)", "from_the_defect_Å": 2.34, "in_the_perfect_film": "Ga at 1.85 Å (5 O), Ga at 1.86 Å (4 O), Zn at 2.05 Å (5 O), Ga at 2.07 Å (6 O)", "moved_from_there_Å": 0.26, "initial-state_shift_in_r²SCAN_eV": 0.99, "of_which_the_change_from_the_perfect_film_eV": 0.59, "absorption_in_the_perfect_film": {"cross-section_in_Mb_at_every_0.5_eV_from_528_eV": {"r²SCAN, whole hole": "0.00 0.00 0.00 0.00 0.00 0.00 0.00 0.00 0.02 0.05 0.14 0.32 0.65 1.15 1.45 1.30 1.00 0.91 0.94 0.83 0.68 0.56 0.47 0.46 0.50 0.56 0.61 0.63 0.59 0.54 0.54 0.58 0.57 0.48 0.42 0.40 0.41 0.46 0.51 0.52 0.46", "r²SCAN, half a hole": "0.00 0.00 0.00 0.00 0.00 0.00 0.00 0.02 0.04 0.08 0.16 0.27 0.50 0.88 1.24 1.23 1.00 0.96 1.13 1.17 1.02 0.78 0.61 0.57 0.59 0.63 0.68 0.73 0.68 0.63 0.70 0.76 0.69 0.59 0.52 0.49 0.51 0.56 0.60 0.60 0.51", "LAK, whole hole": "0.00 0.00 0.00 0.00 0.00 0.00 0.00 0.00 0.02 0.06 0.16 0.36 0.70 1.18 1.40 1.20 0.95 0.90 0.88 0.76 0.64 0.53 0.45 0.45 0.48 0.53 0.58 0.59 0.55 0.52 0.53 0.57 0.56 0.48 0.42 0.40 0.41 0.45 0.50 0.52 0.44"}, "peaks_in_eV_(and_Mb)": {"r²SCAN, whole hole": "535.0 (1.46), 541.5 (0.63), 543.7 (0.59), 547.3 (0.52)", "r²SCAN, half a hole": "535.2 (1.29), 537.3 (1.18), 541.5 (0.73), 543.4 (0.76), 547.2 (0.61)", "LAK, whole hole": "535.0 (1.40), 541.3 (0.59), 543.7 (0.58), 547.3 (0.52)"}, "edge_eV": {"r²SCAN, whole hole": 533.34, "r²SCAN, half a hole": 533.43, "LAK, whole hole": 533.26}, "mean_energy_eV": {"r²SCAN, whole hole": 539.47, "r²SCAN, half a hole": 539.85, "LAK, whole hole": 539.46}}, "absorption_with_the_defect": {"cross-section_in_Mb_at_every_0.5_eV_from_528_eV": {"r²SCAN, whole hole": "0.00 0.00 0.00 0.00 0.00 0.00 0.00 0.00 0.03 0.10 0.24 0.50 0.92 1.40 1.54 1.30 1.02 0.88 0.90 0.77 0.54 0.42 0.40 0.41 0.44 0.45 0.47 0.53 0.56 0.51 0.46 0.47 0.50 0.55 0.54 0.51 0.51 0.53 0.51 0.46 0.41", "r²SCAN, half a hole": "0.00 0.00 0.00 0.00 0.00 0.00 0.00 0.02 0.07 0.15 0.28 0.42 0.66 1.12 1.54 1.48 1.16 1.07 1.15 1.06 0.80 0.60 0.52 0.53 0.53 0.53 0.57 0.64 0.65 0.57 0.53 0.56 0.62 0.64 0.61 0.61 0.63 0.64 0.59 0.54 0.49", "LAK, whole hole": "0.00 0.00 0.00 0.00 0.00 0.00 0.00 0.01 0.04 0.12 0.26 0.53 0.96 1.40 1.44 1.18 0.97 0.90 0.87 0.70 0.50 0.40 0.39 0.40 0.43 0.43 0.45 0.50 0.53 0.48 0.43 0.45 0.50 0.55 0.54 0.50 0.51 0.52 0.50 0.45 0.40"}, "peaks_in_eV_(and_Mb)": {"r²SCAN, whole hole": "534.9 (1.55), 541.9 (0.56), 544.7 (0.55)", "r²SCAN, half a hole": "535.2 (1.59), 537.1 (1.15), 541.8 (0.66), 544.4 (0.64)", "LAK, whole hole": "534.8 (1.48), 541.9 (0.53), 544.6 (0.55)"}, "edge_eV": {"r²SCAN, whole hole": 533.02, "r²SCAN, half a hole": 532.91, "LAK, whole hole": 532.97}, "mean_energy_eV": {"r²SCAN, whole hole": 539.25, "r²SCAN, half a hole": 539.52, "LAK, whole hole": 539.24}}, "change_from_the_perfect_film_eV": {"edge": {"r²SCAN, whole hole": -0.32, "r²SCAN, half a hole": -0.52, "LAK, whole hole": -0.29}, "mean energy": {"r²SCAN, whole hole": -0.22, "r²SCAN, half a hole": -0.33, "LAK, whole hole": -0.22}}, "run_times": ["r²SCAN ground state, with core levels and field gradients, in VASP, 2 runs (173 to 174 atoms): 881 to 1,125 s each on 16 vCPUs (AMD EPYC).", "r²SCAN single point with a core hole, and its absorption at that density, in VASP, 2 runs (173 to 174 atoms): 2,246 to 2,720 s each on 16 vCPUs (AMD EPYC).", "r²SCAN single point with half a core hole, and its absorption at that density, in VASP, 2 runs (173 to 174 atoms): 2,423 to 2,698 s each on 16 vCPUs (Intel Xeon).", "LAK single point with a core hole, and its absorption at that density, in VASP, 2 runs (173 to 174 atoms): 2,362 to 3,531 s each on 16 vCPUs (AMD EPYC, Intel Xeon).", "LAK ground state, with core levels and field gradients, in VASP, 2 runs (173 to 174 atoms): 673 to 757 s each on 16 vCPUs (AMD EPYC, Intel Xeon)."]}